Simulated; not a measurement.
{"formula": "Ba3Ga2N4", "space_group": "Pnna", "property": "electronic permittivity and Born charges", "method": {"name": "HSE06 perturbation theory, with the ions held, on the structure from r²SCAN", "program": "dft", "known_error": "In our tests of HSE06 on 19 crystals without moments, the electronic permittivity was typically 2% from the measured one, and at worst 35% too low."}, "notes": ["The indices and the reflectance, at normal incidence, hold well below the gap and above the vibrations, and the polarisability is by Clausius and Mossotti's relation. A single permittivity is a mean over directions, and the single index and the reflectance follow from the mean electronic permittivity. The principal indices are listed lowest first, and the birefringence is their spread.", "Tensors have x along a and y in the plane of a and b, and a Born tensor is that of the atom at its site's listed position, with a row for each direction of the field. An element's sites are numbered in the structure's order.", "The structure's stability wasn't tested in HSE06.", "The remaining notes are on the crystal's structure and ground state.", "The gap in r²SCAN is typically 20 to 30% too narrow, by our tests."], "values": {"electronic_permittivity": 5.88, "refractive_index": 2.43, "principal_refractive_indices": [2.383, 2.408, 2.485], "birefringence": 0.102, "reflectance_below_the_gap": 0.173, "electronic_polarisability_Å3_per_formula_unit": 24.2, "electronic_permittivity_tensor": [[5.68, 0, 0], [0, 6.18, 0], [0, 0, 5.8]], "born_charges_e": [{"site": "Ba1", "mean": 2.79, "tensor": [[2.97, -0.09, 0], [-0.13, 2.36, 0], [0, 0, 3.05]]}, {"site": "Ba2", "mean": 2.69, "tensor": [[2.66, -0.36, 0.25], [-0.39, 2.71, 0.09], [0.16, 0.09, 2.7]]}, {"site": "Ga1", "mean": 2.22, "tensor": [[1.89, -0.14, 0], [-0.29, 3.06, 0], [0, 0, 1.71]]}, {"site": "Ga2", "mean": 2.28, "tensor": [[1.79, 0, 0], [0, 3.21, 0.07], [0, 0.03, 1.83]]}, {"site": "N1", "mean": -3.15, "tensor": [[-3.13, -0.22, -0.6], [-0.05, -3.32, 0.08], [-0.43, 0.1, -3.0]]}, {"site": "N2", "mean": -3.19, "tensor": [[-2.85, 0.26, -0.43], [0.16, -3.71, -0.02], [-0.43, -0.02, -3.0]]}]}, "structure": {"cell": {"a": 6.21, "b": 10.493, "c": 10.064}, "sites": [["Ba", "4c", 0.25, 0, 0.094], ["Ba", "8e", 0.1102, 0.1557, 0.413], ["Ga", "4c", 0.25, 0, 0.7701], ["Ga", "4d", 0.6638, 0.25, 0.25], ["N", "8e", 0.0217, 0.0964, 0.6716], ["N", "8e", 0.1403, 0.647, 0.6283]], "relaxed_in": "r²SCAN", "starting_structure": "a measured one from the Crystallography Open Database"}, "ground_state": {"method": "r²SCAN", "program": "dft", "energy_above_hull_meV_per_atom": 0, "magnetic_order": "none"}, "notes_on_the_results": {"notes": ["The field's k-mesh was a little too coarse. So the response is corrected by two thirds of the change that r²SCAN shows from that mesh to a converged one, since HSE06's electronic permittivity changed by about that share in our tests. Uncorrected, its mean is 5.82."]}, "run_times": {"this_property": ["HSE06 single point (36 atoms, 12 k-points): 7.8 min on 16 vCPUs (AMD EPYC).", "HSE06 DFPT permittivity and Born charges with their ground state (36 atoms, 12 k-points): 3.9 h on 16 vCPUs (Intel Xeon).", "r²SCAN DFPT permittivity and Born charges with their ground state, 2 runs (36 atoms): 3.0 min (12 k-points) and 5.0 min (24 k-points, 96-point k-mesh for the field's response in a reduced basis) on 16 vCPUs (AMD EPYC).", "Together these used 67 vCPU-hours."]}}